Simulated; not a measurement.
{"film": "Rh", "face": "Rh(111)", "precursor": "Rh(EtCp)(chd)", "co_reactants": ["HCOOH"], "abbreviations": {"EtCpH": "1-ethylcyclopentadiene, C7H10", "EtCp": "ethylcyclopentadienyl, C7H9", "chd": "1,3-cyclohexadiene, C6H8", "C6H6": "benzene, C6H6"}, "about": "A calculated cycle of thermal atomic layer deposition (ALD), in growth on one face of the film itself, so it says nothing of nucleation on another material. Its values are calculated, and use a measurement only where they say so. The precursor and the process may never have been tried, and volatility wasn't calculated. * marks an adsorbed species, (g) a gas and (s) a solid. Formulas show which atoms are joined, and no multiple bonds.", "caveat": "In rev-vdW-DF2's tests of this slab with Cl, CO and an adatom, a finer k-mesh than the energies' moved an energy of adsorption by up to 0.01 eV (0.6%), a wider cell (where the site was the same) by 0.04 eV (2.1%), and more held layers by 0.06 eV (3.0%), where the percentages are of those energies' mean size. The clean slab has no moment in rev-vdW-DF2, but r²SCAN+rVV10 has a magnetic state that is 3 meV an atom lower, which isn't used.", "series": ["Thermal ALD on Rh(111) with HCOOH, in which the metal's precursor changes", "Thermal ALD on Rh(111) from Rh(EtCp)(chd), in which the co-reactant changes", "Thermal ALD from Rh(EtCp)(chd) and HCOOH, in which the film or its face changes"], "conditions": "Rh(EtCp)(chd) at 10 Pa for 2 s, then HCOOH at 100 Pa for 10 s, each followed by 5 s in vacuum.", "method": {"slab": "The slab was cut from the crystal at rev-vdW-DF2's lattice (a = 3.811 Å), and is 6.6 Å thick, with its lowest 50% of atoms held.", "dft": "Plane-wave PAW DFT in our DFT code. Each adsorbed fragment and each step was calculated alone on a slab about 11 to 14 Å wide. Learned potentials proposed poses and paths, and rev-vdW-DF2 gave the structures and the adsorbates' harmonic vibrations. r²SCAN+rVV10, optB88-vdW and RPBE are single points on those. optB88-vdW is close kin to rev-vdW-DF2, so their agreement shows little. RPBE has no dispersion, and can leave a molecule unbound on those structures, which acts as a false barrier to its landing, so its kinetics means little for bulky precursors.", "network": "The steps were listed by rule: the loss of each ligand, the scissions of small fragments, chosen transfers of H and of ligands, and the ways to volatile products. A step outside that list may be faster. A metal complex or silane that any of our cycles doses is taken only in the pose in which it lands, even where a step makes it on the face. Some have a form that is lower by 0.2 to about 2 eV, so such a step can be far too slow. A larger ligand breaks down only by the one or two routes that a rough search with the learned potential PET-MAD found easiest, and takes H in one order. That choice matters: for one Ru precursor, adding other cycles' carbon fragments cut the growth 7 to 600 times, and the precursor's own deposition thousands of times.", "rates": "Harmonic transition-state theory, on the adsorbates' own modes less a saddle's lowest, with those under 50 cm⁻¹ raised to that, and ideal gases with their full entropy. There's no tunnelling, and equivalent paths count once. Diffusion and a molecule's landing in its adsorbed state are assumed to have no barrier. An atom joins or leaves a solid, with no barrier, as a bare adatom. On a flat face a lone one usually lies well above the solid, so the last ligand may leave more easily at a real step or island. A metal atom can also do so with one of the face's O, as at a kink, and in a further run with one halogen. Either can give etching, which may or may not be real. Where DFT's layers of a compound film's own elements, or of Al or Zn, gather into islands, atoms also pass straight between those and the solids, which can speed etching as well as growth, though a step's values are a lone adatom's. Other atoms first have to leave theirs.", "simulation": "Our own mean-field rate equations, with 15 sites a nm² and nothing fitted to measurements, ran from the clean face for up to 100 cycles. Residues can go on building up for thousands, so even a growth that isn't marked as still changing may later fall, or stop. By-products never return, one with a metal, Si or B but no C or H leaves no faster than its vapour pressure in that functional allows (where it isn't also a reactant, and the calculated solids and 100 Pa of O2 can make it up; RPBE's is often many powers of ten above the others', and can give false etching), and the face keeps its structure. In a cycle, residues stay on top and block the face, and a solid that their chemical potentials favour is only noted. The precursor was also run by itself, on the steps that all its cycles on this face share, and once more with its metal's carbides, nitrides, oxides and phosphides free to grow and one atomic layer of the film within reach. Any carbon of its own can also become graphite, with no barrier, in a third such run, and in no other. In those three its own O, and its N except on a nitride, are crowded as its other fragments are. No other solid has a surface of its own, so the model can miss the growth of an oxide that ends a real window. The cycles ended sooner only where they repeated exactly, or were very slow to integrate. Any others are marked as still changing if their deposit varied by over 5% plus 0.005 atoms a nm² in the last 30, unless they swing. A swing's mean can depend on the time steps. Bare foreign adatoms that are under 1e-20 a site name no solid, unless the face also holds islands of them, or bare carbon chains.", "crowding": "A fragment's binding weakens as in DFT's layers of it, or of one with the same two or more atoms other than H, and steeply beyond the densest, which a small cell can make too sharp for a large ligand. Any other, and NH3, is raised by the layer's spreading pressure times its van der Waals footprint, and if it's volatile by at most its binding. Any attraction in DFT's layers is left out, unless single atoms gather into islands. A gas with a calculated vapour pressure counts as volatile above 1e-4 Pa, a sharp switch that can itself start or stop the growth. Only this cycle's own layers lend their curves, so another cycle on this face may crowd the same fragment differently. A molecule that may lie on top of the layer takes almost no room, so one that evaporates slowly can pile up past a layer. A metal complex's saddle is raised as its reactants are, and any other by the mean of its two sides. There are no hydrogen bonds between unlike species, so NH3 and H2O are hindered too much. In 5678 of our rev-vdW-DF2 calculations of a fragment or a saddle in a layer of another, made after this rule was chosen, the mean rise was 0.52 eV, and 0.80 eV by this rule, whose mean error was 0.50 eV (77% of the rises' mean size). 40% of those layers were of O, CO, Cl or F, and 75% on pure metals. A full layer can jam, since a step's products need their whole size in it, which can give a false lack of growth. Growth can be very sensitive to those sizes: making one residue 7% smaller cut one cycle's a hundredfold, and giving fragments that differ only in H their own sizes, in place of one, moved some onsets by over 200 K, in several functionals alike. The model also assumes that H crowds only H, that bare metal atoms crowd only each other, that a co-reactant's own O, N, halogen, Si, B, Al or Zn species crowd only each other (but for O beside a halide or oxide precursor), and that all the rest crowd each other. In DFT's layers those groups do crowd each other. The assumption stands in for a real layer's defects and for reactions on top of it, so the groups' amounts can add up to more than a real face holds. One further run has a single group. Where a layer was calculated in two cells, and its lone fragment binds more strongly in the wider one than in the narrower, that gain is left out, as is any smaller repulsion."}, "checks_against_measurements": ["This model missed our pass mark against published processes (70% of each outcome right, and temperatures within 50 K, better than guessing their median and 75% in order). So did an earlier version, whose cases guided its changes. It ran at its own doses, on flat faces, and is fitted to no case, but wasn't built blind to any. Growth counted, self-limited or not, at any temperature that the paper tried, unless one foreign solid stayed favoured. The figures are rev-vdW-DF2's. Its new cases are too few for a pass. Of 6 processes that grew the metal, it grew it in 3, but all of those are just old cases with one more dose. In 6 that grew an oxide or a nitride, it grew no metal, but nothing else either. For 7 precursors, its temperatures of decomposition were a mean 219 K from the published ones (42% of the absolute temperature; +162 K with its sign), or 120 K (23%; +40 K) if their carbon can become graphite, against 85 K for guessing their median. Many of the published ones are only upper bounds, and one is disputed. On the old cases, which are no test of the changes, it grew the metal in 19 of the 24 that did (RPBE in 4, and rev-vdW-DF2 in 2 if every adsorbate crowds every other), and wrongly in 3 of the 11 that didn't. It was off by 78 K (16%; +58 K) in 18 lowest reported temperatures of growth, against 47 K for guessing, and by 267 K (50%; +255 K) in 8 of decomposition, or 126 K (24%; +37 K) with graphite, against 86 K. Temperatures outside 50 to 650 °C count as those ends, and without graphite 9 of the 15 precursors didn't decompose below 650 °C. Most of the processes that grew the metal burn the ligands of Ru, Rh or Ir, and none confirms the model's growth from a chloride, or of a silicide or an aluminide.", "Against the tabulated enthalpies of 26 whole reactions of 12 precursors (halides, carbonyls and RuO₄), for each molecule of precursor, the mean absolute error was 1.57 eV (47% of the mean size) in rev-vdW-DF2, 1.59 (47%) in r²SCAN+rVV10, 1.94 (57%) in optB88-vdW and 1.76 (52%) in RPBE. Every one was too far uphill in every method, so the methods' spread doesn't show this error. VASP repeated three of them in all but RPBE, and was a further 0.05 to 0.36 eV uphill (2% to 13% of the error). In rev-vdW-DF2, 93 differences between them of over 0.3 eV (5.1 on average) were 15% off, and 95% had the right sign. So rev-vdW-DF2 missed our pass mark (0.5 eV and 15%). For 3 that burn two precursors' ligands, the mean absolute error was 5.53 eV (8.9% of the mean size) in rev-vdW-DF2, 4.46 (7.1%) in r²SCAN+rVV10, 5.67 (9.1%) in optB88-vdW and 4.88 (7.8%) in RPBE. So rev-vdW-DF2 missed our pass mark (the same).", "Against 15 barriers of small molecules on Ru, Rh, Ir and NiAl, derived from measurements (three are those of functionals that match molecular beams, one of them RPBE), the mean absolute error was 0.41 eV (46% of the mean size) in rev-vdW-DF2, 0.50 (55%) in r²SCAN+rVV10, 0.35 (39%) in optB88-vdW and 0.16 (18%) in RPBE. On average rev-vdW-DF2 put the 7 from the gas 0.56 eV (77%) too low, the 5 splittings on the surface 0.29 eV (31%) too low and the 3 recombinations 0.28 eV (22%) too high. In rev-vdW-DF2, 29 differences between them of over 0.2 eV (0.87 on average) were 58% off, and 86% had the right sign. So rev-vdW-DF2 missed our pass mark (0.2 eV and 25%, with differences under 50% off and 85% right in sign). RPBE met it. Trends between faces are barely tested. No measured case had a halogen, a precursor or a large ligand, or was on Mo or a silicide.", "Against 9 binding energies of H, O and small molecules on Ru, Rh and Ir, derived from measurements, the mean absolute error was 0.33 eV (29% of the mean size) in rev-vdW-DF2, 0.49 (43%) in r²SCAN+rVV10, 0.33 (29%) in optB88-vdW and 0.29 (25%) in RPBE. In rev-vdW-DF2, all of them were too strong. RPBE's error is mostly that of NH₃ and two alkanes, which it binds too weakly or not at all. In rev-vdW-DF2, 7 differences between them of over 0.2 eV (0.61 on average) were 25% off, and 100% had the right sign. So rev-vdW-DF2 missed our pass mark (0.2 eV and 25%, with differences under 50% off and 85% right in sign). Trends between faces are barely tested. No measured case had a halogen, a precursor or a large ligand, or was on Mo or a compound."], "this_network": {"fragments": 92, "steps": {"with a saddle": 128, "with an estimated top": 2}, "layers": 13}, "how_steps_are_given": "Each functional's list is the reaction energy and the barrier (electronic, in eV), and log10 of the rate constant per second at 200, 300 and 400 °C. All are for the bare face, and count from reactants that lie apart, so crowding changes them. A rate is the constant times each reactant's coverage, and a landing's is for one site at its dose's pressure. The bonds and the prefactor are rev-vdW-DF2's, and the prefactor goes with the electronic barrier at 300 °C. The lists of fastest steps rank only scissions, chosen transfers and desorption, and not additions or most other reverse steps, which may be faster.", "cycle": {"simulation": "rev-vdW-DF2's at 450 °C", "outcome": "self-limited growth, with solid C favoured", "its mean cycle's balance for each Rh atom, to two figures, without traces but with side reactions, which an endless supply of gas can make huge": "Rh(EtCp)(chd)(g) + 5000 HCOOH(g) → Rh(s) + 0.13 chd(g) + 0.81 C6H6(g) + 5000 CO2(g) + 100 CO(g) + 5000 H2(g) + 87 H2O(g)", "route": "One closed route along that cycle's net flows, for one unit of Rh. Others run beside it, so its net reaction needn't be the balance.", "net": {"reaction": "Rh(EtCp)(chd)(g) + 26 HCOOH(g) → Rh(s) + 39 CO(g) + 43/2 H2(g) + 13 H2O(g)", "electronic energy, and free energy at 200, 300 and 400 °C with each gas at 1 bar, in eV": {"rev-vdW-DF2": [42.44, 4.28, -2.3, -8.9], "r²SCAN+rVV10": [45.76, 7.6, 1.02, -5.58], "optB88-vdW": [39.37, 1.2, -5.38, -11.97], "RPBE": [35.03, -3.14, -9.72, -16.31]}, "agreement": "The functionals disagree on the sign at 300 °C, where they differ by up to 10.74 eV, or 233% of its mean size.", "by_other_methods": {"about": "Enthalpy at 298 K, partly from measurement. The gases and the solid's free atoms are in each method, in Gaussians, with rev-vdW-DF2's vibrations. The atoms condense by their elements' measured enthalpies of sublimation (CRC Handbook, 2000), and a compound forms from its elements in rev-vdW-DF2. It has no spin–orbit coupling, whose lowering of a heavy atom would put deposition further downhill. No rate or simulation uses it. Against the tabulated enthalpies of 12 reductions of gaseous halides and oxides by H₂, the mean absolute error was 0.46 eV (20% of the mean size) in ωB97M-V, 0.55 (23%) in ωB97M(2) and 0.35 (15%) in CCSD(T). So ωB97M-V missed our pass mark (0.5 eV and 15%). On the 26 reactions by which the slabs' methods were checked, the mean absolute error was 0.72 eV (21% of the mean size) in ωB97M-V, 0.85 (25%) in ωB97M(2) and 0.32 (9.4%) in CCSD(T). On the 3 that burn ligands, the mean absolute error was 1.68 eV (2.7% of the mean size) in ωB97M-V, 1.68 (2.7%) in ωB97M(2) and 0.32 (2.1%) in CCSD(T) (on the 1 that gave a value). No scored case had Rh or Ir.", "enthalpy_at_25_°C_eV": {"CCSD(T)": 21.67, "ωB97M-V": 24.56, "ωB97M(2)": 23.88}}}, "doses": [{"dose": "Rh(EtCp)(chd)", "sum": "Rh(EtCp)(chd)(g) + C* → Rh(s) + 2 CCHCHC(C)CHC* + 11/2 H2(g)", "steps": [{"step": "Rh(EtCp)(chd)(g) → Rh(EtCp)(chd)*", "rev-vdW-DF2": [-1.5, 0.0, 3.7, 3.6, 3.6], "r²SCAN+rVV10": [-1.91, 0.0, 3.7, 3.6, 3.6], "optB88-vdW": [-1.52, 0.0, 3.7, 3.6, 3.6], "RPBE": [0.54, 0.54, -6.9, -5.8, -5.0]}, {"step": "Rh(EtCp)(chd)* → Rh(cyclo[C(CHCH3)CHCHCHCH])(chd)* + H*", "rev-vdW-DF2": [-2.14, 0.36, 10.4, 10.8, 11.2], "r²SCAN+rVV10": [-2.43, 0.32, 10.8, 11.2, 11.5], "optB88-vdW": [-2.07, 0.45, 9.4, 10.1, 10.5], "RPBE": [-0.86, 0.55, 8.3, 9.1, 9.7], "bonds_at_the_saddle": "C–H 1.43 Å", "log10_prefactor": 14.0}, {"step": "Rh(cyclo[C(CHCH3)CHCHCHCH])(chd)* → Rh(chd)* + cyclo[C(CHCH3)CHCHCHCH]*", "rev-vdW-DF2": [-0.38, 6.9, 8.1, 8.9], "r²SCAN+rVV10": [-0.34, 0.6, 6.9, 8.1, 8.9], "optB88-vdW": [-0.37, 0.62, 6.8, 8.0, 8.8], "RPBE": [-1.04, 0.57, 7.3, 8.4, 9.1], "bonds_at_the_saddle": "Rh–C 3.06 Å", "log10_prefactor": 13.4}, {"step": "Rh(chd)* → Rh(cyclo[CH2CHCHCHCHCH])* + H*", "rev-vdW-DF2": [-0.45, 0.58, 6.8, 7.7, 8.3], "r²SCAN+rVV10": [-0.64, 0.51, 7.5, 8.3, 8.8], "optB88-vdW": [-0.33, 0.63, 6.2, 7.2, 7.9], "RPBE": [0.3, 1.04, 1.8, 3.5, 4.8], "bonds_at_the_saddle": "C–H 1.18 Å", "log10_prefactor": 12.7}, {"step": "Rh(cyclo[CH2CHCHCHCHCH])* → Rh* + cyclo[CH2CHCHCHCHCH]*", "note": "Its top is the highest of several saddles.", "rev-vdW-DF2": [-0.04, 0.8, 4.4, 5.8, 6.9], "r²SCAN+rVV10": [-0.05, 0.88, 3.5, 5.1, 6.2], "optB88-vdW": [-0.01, 0.79, 4.4, 5.9, 6.9], "RPBE": [0.1, 0.73, 5.1, 6.4, 7.3], "bonds_at_the_saddle": "Rh–C 2.10 Å", "log10_prefactor": 12.8}, {"step": "cyclo[C(CHCH3)CHCHCHCH]* → cyclo[C(CHCH2)CHCHCHCH]* + H*", "rev-vdW-DF2": [-0.15, 0.6, 7.4, 8.3, 9.0], "r²SCAN+rVV10": [-0.24, 0.57, 7.7, 8.6, 9.2], "optB88-vdW": [-0.04, 0.71, 6.2, 7.4, 8.2], "RPBE": [0.04, 0.75, 5.9, 7.1, 7.9], "bonds_at_the_saddle": "C–H 1.34 Å", "log10_prefactor": 13.6}, {"step": "cyclo[C(CHCH2)CHCHCHCH]* → cyclo[C(CHCH)CHCHCHCH]* + H*", "rev-vdW-DF2": [0.0, 0.54, 8.7, 9.5, 10.0], "r²SCAN+rVV10": [-0.07, 0.51, 9.0, 9.7, 10.2], "optB88-vdW": [0.11, 0.64, 7.6, 8.5, 9.2], "RPBE": [0.12, 0.66, 7.4, 8.4, 9.1], "bonds_at_the_saddle": "C–H 1.61 Å", "log10_prefactor": 14.2}, {"step": "cyclo[C(CHCH)CHCHCHCH]* → cyclo[C(CHC)CHCHCHCH]* + H*", "rev-vdW-DF2": [0.0, 0.55, 8.5, 9.3, 9.9], "r²SCAN+rVV10": [-0.05, 0.56, 8.4, 9.3, 9.9], "optB88-vdW": [0.05, 0.62, 7.8, 8.8, 9.4], "RPBE": [0.02, 0.59, 8.0, 9.0, 9.6], "bonds_at_the_saddle": "C–H 1.59 Å", "log10_prefactor": 14.2}, {"step": "cyclo[C(CHC)CHCHCHCH]* → CHCHCHC(CH)CHC*", "rev-vdW-DF2": [0.55, 1.17, 0.9, 3.0, 4.5], "r²SCAN+rVV10": [0.51, 1.19, 0.7, 2.8, 4.3], "optB88-vdW": [0.66, 1.26, -0.1, 2.2, 3.8], "RPBE": [0.67, 1.26, -0.1, 2.2, 3.8], "bonds_at_the_saddle": "C–C 1.99 Å", "log10_prefactor": 13.3}, {"step": "CHCHCHC(CH)CHC* → CCHCHC(CH)CHC* + H*", "rev-vdW-DF2": [-0.14, 0.44, 9.7, 10.4, 10.8], "r²SCAN+rVV10": [-0.21, 0.41, 10.0, 10.6, 11.0], "optB88-vdW": [-0.07, 0.51, 9.0, 9.8, 10.3], "RPBE": [-0.1, 0.49, 9.2, 9.9, 10.5], "bonds_at_the_saddle": "C–H 1.59 Å", "log10_prefactor": 14.2}, {"step": "cyclo[CH2CHCHCHCHCH]* → C6H6* + H*", "rev-vdW-DF2": [-0.6, 0.34, 10.4, 10.8, 11.2], "r²SCAN+rVV10": [-0.66, 0.33, 10.4, 10.9, 11.2], "optB88-vdW": [-0.53, 0.43, 9.5, 10.1, 10.5], "RPBE": [-0.47, 0.44, 9.3, 10.0, 10.4], "bonds_at_the_saddle": "C–H 1.51 Å", "log10_prefactor": 13.8}, {"step": "CCHCHC(CH)CHC* → CCHCHC(C)CHC* + H*", "rev-vdW-DF2": [-0.15, 0.42, 10.3, 10.9, 11.3], "r²SCAN+rVV10": [-0.17, 0.44, 10.0, 10.7, 11.1], "optB88-vdW": [-0.15, 0.42, 10.2, 10.8, 11.3], "RPBE": [-0.29, 0.3, 11.5, 11.9, 12.2], "bonds_at_the_saddle": "C–H 1.59 Å", "log10_prefactor": 14.6}, {"step": "C6H6* → cyclo[CCHCHCHCHCH]* + H*", "rev-vdW-DF2": [0.63, 1.13, 3.0, 4.9, 6.2], "r²SCAN+rVV10": [0.56, 1.11, 3.2, 5.1, 6.4], "optB88-vdW": [0.72, 1.22, 2.1, 4.1, 5.5], "RPBE": [0.7, 1.21, 2.2, 4.2, 5.6], "bonds_at_the_saddle": "C–H 1.72 Å", "log10_prefactor": 14.8}, {"step": "cyclo[CCHCHCHCHCH]* → cyclo[CCCHCHCHCH]* + H*", "rev-vdW-DF2": [0.38, 1.03, 4.0, 5.8, 7.1], "r²SCAN+rVV10": [0.47, 1.14, 2.8, 4.8, 6.2], "optB88-vdW": [0.28, 0.94, 5.0, 6.6, 7.8], "RPBE": [-0.12, 0.56, 9.0, 9.9, 10.6], "bonds_at_the_saddle": "C–H 1.47 Å", "log10_prefactor": 14.8}, {"step": "cyclo[CCCHCHCHCH]* → CCHCHCHCHC*", "rev-vdW-DF2": [-0.56, 0.77, 5.6, 6.9, 7.9], "r²SCAN+rVV10": [-0.77, 0.78, 5.4, 6.8, 7.8], "optB88-vdW": [-0.36, 0.84, 4.8, 6.3, 7.3], "RPBE": [-0.05, 0.8, 5.2, 6.6, 7.6], "bonds_at_the_saddle": "C–C 1.95 Å", "log10_prefactor": 13.7}, {"step": "CCHCHCHCHC* → CCHCHCCHC* + H*", "rev-vdW-DF2": [0.15, 0.88, 6.1, 7.5, 8.4], "r²SCAN+rVV10": [0.08, 0.96, 5.3, 6.8, 7.8], "optB88-vdW": [0.28, 0.93, 5.6, 7.1, 8.1], "RPBE": [0.29, 0.82, 6.7, 8.0, 8.9], "bonds_at_the_saddle": "C–H 1.54 Å", "log10_prefactor": 15.2}, {"step": "CCHCHCCHC* + C* → CCHCHC(C)CHC*", "rev-vdW-DF2": [-0.17, 1.01, 2.2, 4.1, 5.4], "r²SCAN+rVV10": [0.02, 1.21, 0.1, 2.4, 4.0], "optB88-vdW": [-0.27, 0.92, 3.2, 4.9, 6.2], "RPBE": [-0.36, 0.86, 3.8, 5.4, 6.6], "bonds_at_the_saddle": "C–C 2.33 Å", "log10_prefactor": 13.0}, {"step": "2 H* → H2*, with no saddle by assumption", "times": "11/2", "note": "Many starts of H2* fell apart as they relaxed on the learned potential PET-MAD, so the simulation lets it split and rejoin with no saddle, beside any path that has one. DFT didn't test that.", "reaction_energy_eV": {"rev-vdW-DF2": 0.57, "r²SCAN+rVV10": 0.62, "optB88-vdW": 0.53, "RPBE": 0.53}}, {"step": "H2* → H2(g)", "times": "11/2", "rev-vdW-DF2": [0.47, 0.47, 9.4, 10.2, 10.7], "r²SCAN+rVV10": [0.65, 0.65, 7.4, 8.6, 9.3], "optB88-vdW": [0.39, 0.39, 10.3, 10.9, 11.3], "RPBE": [0.22, 0.22, 12.0, 12.3, 12.6], "log10_prefactor": 14.3}, {"step": "Rh* → Rh(s)", "reaction_energy_eV": {"rev-vdW-DF2": -1.55, "r²SCAN+rVV10": -1.62, "optB88-vdW": -1.47, "RPBE": -1.36}}]}, {"dose": "HCOOH", "sum": "2 CCHCHC(C)CHC* + 26 HCOOH(g) → 39 CO(g) + 16 H2(g) + 13 H2O(g) + C*", "steps": [{"step": "CCHCHC(C)CHC* → CCHCHCCHC* + C*", "times": "2", "rev-vdW-DF2": [0.17, 1.19, 0.7, 2.9, 4.4], "r²SCAN+rVV10": [-0.02, 1.19, 0.7, 2.8, 4.4], "optB88-vdW": [0.27, 1.19, 0.7, 2.9, 4.4], "RPBE": [0.36, 1.22, 0.4, 2.6, 4.1], "bonds_at_the_saddle": "C–C 2.33 Å", "log10_prefactor": 13.3}, {"step": "CCHCHCCHC* → CHCCHCHC* + C*", "times": "2", "rev-vdW-DF2": [0.24, 1.34, -0.4, 2.0, 3.8], "r²SCAN+rVV10": [0.23, 1.43, -1.3, 1.3, 3.1], "optB88-vdW": [0.16, 1.23, 0.8, 3.0, 4.6], "RPBE": [0.08, 1.16, 1.5, 3.6, 5.1], "bonds_at_the_saddle": "C–C 2.15 Å", "log10_prefactor": 13.8}, {"step": "CHCCHCHC* → CCHCHC* + CH*", "times": "2", "rev-vdW-DF2": [-0.42, 0.83, 4.2, 5.6, 6.7], "r²SCAN+rVV10": [0.8, 4.5, 5.9, 6.9], "optB88-vdW": [-0.27, 0.89, 3.6, 5.1, 6.3], "RPBE": [-0.22, 0.88, 3.6, 5.2, 6.3], "bonds_at_the_saddle": "C–C 2.35 Å", "log10_prefactor": 13.0}, {"step": "CCHCHC* → CHCHC* + C*", "times": "2", "rev-vdW-DF2": [0.54, 1.53, -2.7, 0.0, 2.0], "r²SCAN+rVV10": [0.39, 1.54, -2.8, 0.0, 1.9], "optB88-vdW": [0.56, 1.56, -3.1, -0.3, 1.7], "RPBE": [0.59, 1.58, -3.3, -0.4, 1.6], "bonds_at_the_saddle": "C–C 2.08 Å", "log10_prefactor": 13.5}, {"step": "HCOOH(g) → HCOOH*", "times": "26", "rev-vdW-DF2": [-0.74, 0.0, 5.1, 5.0, 5.0], "r²SCAN+rVV10": [-0.93, 0.0, 5.1, 5.0, 5.0], "optB88-vdW": [-0.77, 0.0, 5.1, 5.0, 5.0], "RPBE": [-0.09, 0.0, 2.2, 2.2, 2.2]}, {"step": "CHCHC* → CCHC* + H*", "times": "2", "rev-vdW-DF2": [0.23, 0.75, 6.4, 7.6, 8.4], "r²SCAN+rVV10": [0.19, 0.75, 6.4, 7.6, 8.4], "optB88-vdW": [0.32, 0.84, 5.5, 6.8, 7.8], "RPBE": [0.29, 0.81, 5.8, 7.1, 8.0], "bonds_at_the_saddle": "C–H 1.63 Å", "log10_prefactor": 14.2}, {"step": "HCOOH* → COOH* + H*", "times": "26", "rev-vdW-DF2": [-0.59, 0.46, 8.2, 9.0, 9.6], "r²SCAN+rVV10": [-0.75, 0.41, 8.8, 9.5, 10.0], "optB88-vdW": [-0.5, 0.49, 7.8, 8.7, 9.3], "RPBE": [-0.41, 0.62, 6.5, 7.6, 8.3], "bonds_at_the_saddle": "C–H 1.15 Å", "log10_prefactor": 13.0}, {"step": "CCHC* → CHC* + C*", "times": "2", "rev-vdW-DF2": [-0.02, 1.13, 2.1, 4.2, 5.6], "r²SCAN+rVV10": [-0.18, 1.13, 2.2, 4.2, 5.6], "optB88-vdW": [0.04, 1.13, 2.2, 4.2, 5.6], "RPBE": [0.07, 1.18, 1.6, 3.7, 5.2], "bonds_at_the_saddle": "C–C 2.15 Å", "log10_prefactor": 14.1}, {"step": "COOH* → CO* + OH*", "times": "26", "rev-vdW-DF2": [-0.53, 0.52, 8.4, 9.3, 10.0], "r²SCAN+rVV10": [-0.62, 0.57, 7.9, 8.9, 9.6], "optB88-vdW": [-0.51, 0.46, 9.0, 9.8, 10.4], "RPBE": [-0.34, 0.48, 8.8, 9.6, 10.2], "bonds_at_the_saddle": "C–O 1.73 Å", "log10_prefactor": 13.9}, {"step": "CHC* → CH* + C*", "times": "2", "rev-vdW-DF2": [-0.45, 0.87, 3.6, 5.2, 6.3], "r²SCAN+rVV10": [-0.57, 0.85, 3.9, 5.4, 6.5], "optB88-vdW": [-0.45, 0.86, 3.7, 5.2, 6.3], "RPBE": [-0.42, 0.87, 3.6, 5.1, 6.3], "bonds_at_the_saddle": "C–C 2.29 Å", "log10_prefactor": 12.8}, {"step": "CH* → C* + H*", "times": "4", "rev-vdW-DF2": [0.28, 1.03, 3.5, 5.2, 6.4], "r²SCAN+rVV10": [0.17, 0.98, 3.9, 5.6, 6.8], "optB88-vdW": [0.35, 1.09, 2.8, 4.6, 5.9], "RPBE": [0.37, 1.1, 2.7, 4.5, 5.9], "bonds_at_the_saddle": "C–H 1.61 Å", "log10_prefactor": 14.2}, {"step": "2 OH* → H2O* + O*", "times": "13", "rev-vdW-DF2": [-0.26, 0.11, 12.1, 12.2, 12.2], "r²SCAN+rVV10": [-0.11, 0.26, 10.5, 10.9, 11.1], "optB88-vdW": [-0.26, 0.11, 12.1, 12.2, 12.2], "RPBE": [-0.53, 0.0, 13.0, 13.1, 13.1], "bonds_at_the_saddle": "O–H 1.32 Å, H–O 1.14 Å", "log10_prefactor": 13.2}, {"step": "H2O* → H2O(g)", "times": "13", "rev-vdW-DF2": [0.5, 0.5, 10.1, 10.8, 11.3], "r²SCAN+rVV10": [0.64, 0.64, 8.6, 9.6, 10.2], "optB88-vdW": [0.51, 0.51, 10.0, 10.7, 11.2], "RPBE": [0.08, 0.08, 13.0, 13.1, 13.1], "log10_prefactor": 15.2}, {"step": "C* + O* → CO*", "times": "13", "rev-vdW-DF2": [-0.96, 1.84, -6.1, -2.7, -0.3], "r²SCAN+rVV10": [-0.79, 2.03, -8.2, -4.4, -1.8], "optB88-vdW": [-1.0, 1.84, -6.1, -2.7, -0.3], "RPBE": [-1.24, 1.8, -5.7, -2.4, 0.0], "bonds_at_the_saddle": "C–O 1.86 Å", "log10_prefactor": 13.5}, {"step": "CO* → CO(g)", "times": "39", "rev-vdW-DF2": [2.1, 2.1, -5.7, -1.9, 0.7], "r²SCAN+rVV10": [2.3, 2.3, -7.8, -3.7, -0.8], "optB88-vdW": [2.0, 2.0, -4.6, -1.0, 1.5], "RPBE": [1.58, 1.58, -0.2, 2.7, 4.6], "log10_prefactor": 16.6}, {"step": "2 H* → H2*", "times": "16", "rev-vdW-DF2": [0.57, 0.59, 7.6, 8.9, 9.8], "r²SCAN+rVV10": [0.62, 0.63, 7.1, 8.5, 9.4], "optB88-vdW": [0.53, 0.57, 8.1, 9.3, 10.1], "RPBE": [0.53, 0.55, 8.1, 9.3, 10.1], "bonds_at_the_saddle": "H–H 1.17 Å", "log10_prefactor": 14.1}, {"step": "H2* → H2(g)", "times": "16", "values": "as above"}]}]}, "competing_reactions": {"fastest_steps_of_each_reactant_and_ligand": {"Rh(EtCp)(chd)*": [{"step": "Rh(EtCp)(chd)* → Rh(cyclo[C(CHCH3)CHCHCHCH])(chd)* + H*", "values": "as above"}, {"step": "Rh(EtCp)(chd)* → Rh(chd)* + (EtCp)*", "note": "Its top isn't a converged saddle, but is held where a learned potential's was.", "rev-vdW-DF2": [-2.06, 0.37, 9.2, 9.7, 10.2], "r²SCAN+rVV10": [-2.21, 0.36, 9.2, 9.8, 10.2], "optB88-vdW": [-2.06, 0.36, 9.2, 9.8, 10.2], "RPBE": [-1.63, 0.64, 6.2, 7.3, 8.1], "log10_prefactor": 13.0}, {"step": "Rh(EtCp)(chd)* → Rh(cyclo[CH2CHCHCHCHCH])(EtCp)* + H*", "rev-vdW-DF2": [-2.26, 0.77, 6.1, 7.3, 8.2], "r²SCAN+rVV10": [-2.59, 0.81, 5.6, 6.9, 7.8], "optB88-vdW": [-2.11, 0.76, 6.1, 7.3, 8.2], "RPBE": [-0.92, 7.7, 8.7, 9.3], "bonds_at_the_saddle": "C–H 1.48 Å", "log10_prefactor": 14.0}, {"step": "Rh(EtCp)(chd)* → Rh(EtCp)(chd)(g)", "rev-vdW-DF2": [1.5, 1.5, 1.8, 4.5, 6.4], "r²SCAN+rVV10": [1.91, 1.91, -2.6, 0.9, 3.3], "optB88-vdW": [1.52, 1.52, 1.6, 4.4, 6.3], "RPBE": [-0.54, 0.0, 13.0, 13.1, 13.1], "log10_prefactor": 17.7}], "HCOOH*": [{"step": "HCOOH* → HCOO* + H*", "rev-vdW-DF2": [-0.62, 0.4, 10.5, 11.0, 11.3], "r²SCAN+rVV10": [-0.79, 0.4, 10.6, 11.0, 11.3], "optB88-vdW": [0.41, 10.4, 10.9, 11.2], "RPBE": [-0.42, 0.46, 9.9, 10.4, 10.9], "bonds_at_the_saddle": "O–H 1.58 Å", "log10_prefactor": 14.5}, {"step": "HCOOH* → HCOOH(g)", "rev-vdW-DF2": [0.74, 0.74, 9.0, 10.2, 11.1], "r²SCAN+rVV10": [0.93, 0.93, 6.9, 8.5, 9.6], "optB88-vdW": [0.77, 0.77, 8.6, 9.9, 10.8], "RPBE": [0.09, 0.09, 13.0, 13.1, 13.1], "log10_prefactor": 16.7}, {"step": "HCOOH* → COOH* + H*", "values": "as above"}], "(EtCp)*": [{"step": "(EtCp)* → cyclo[C(CHCH3)CHCHCHCH]* + H*", "rev-vdW-DF2": [-0.46, 0.34, 10.3, 10.8, 11.2], "r²SCAN+rVV10": [-0.56, 0.31, 10.7, 11.1, 11.4], "optB88-vdW": [-0.39, 0.43, 9.4, 10.1, 10.5], "RPBE": [-0.27, 0.48, 8.9, 9.7, 10.2], "bonds_at_the_saddle": "C–H 1.42 Å", "log10_prefactor": 13.8}], "chd*": [{"step": "chd* → cyclo[CH2CHCHCHCHCH]* + H*", "rev-vdW-DF2": [-0.62, 0.29, 10.2, 10.7, 11.1], "r²SCAN+rVV10": [-0.73, 0.28, 10.3, 10.8, 11.1], "optB88-vdW": [-0.52, 0.32, 9.9, 10.4, 10.8], "RPBE": [-0.45, 0.31, 10.0, 10.5, 10.9], "bonds_at_the_saddle": "C–H 1.14 Å", "log10_prefactor": 13.3}, {"step": "chd* → chd(g)", "rev-vdW-DF2": [2.4, 2.4, -7.2, -2.7, 0.4], "r²SCAN+rVV10": [2.81, 2.81, -11.5, -6.3, -2.7], "optB88-vdW": [2.3, 2.3, -6.1, -1.9, 1.1], "RPBE": [0.7, 0.7, 11.0, 12.2, 13.1], "log10_prefactor": 18.4}]}, "the_precursor_alone": {"about": "One dose and purge of the precursor on the clean face at 400 °C, in rev-vdW-DF2's simulation.", "gases_given_off_less_taken_up_per_nm2": {"H2(g)": 8.4, "Rh(EtCp)(chd)(g)": -1.6, "C6H6(g)": 0.23, "chd(g)": 0.022}, "left_on_each_nm2": {"CCHCHC(C)CHC*": 2.4, "CCHCHC*": 0.47}, "one_of_its_routes": "Rh(EtCp)(chd)(g) → Rh(s) + C6H6(g) + CCHCHC(C)CHC* + 4 H2(g)", "steps": [{"step": "Rh(EtCp)(chd)(g) → Rh(EtCp)(chd)*", "values": "as above"}, {"step": "Rh(EtCp)(chd)* → Rh(cyclo[C(CHCH3)CHCHCHCH])(chd)* + H*", "values": "as above"}, {"step": "Rh(cyclo[C(CHCH3)CHCHCHCH])(chd)* → Rh(chd)* + cyclo[C(CHCH3)CHCHCHCH]*", "values": "as above"}, {"step": "Rh(chd)* → Rh(cyclo[CH2CHCHCHCHCH])* + H*", "values": "as above"}, {"step": "Rh(cyclo[CH2CHCHCHCHCH])* → Rh* + cyclo[CH2CHCHCHCHCH]*", "values": "as above"}, {"step": "cyclo[C(CHCH3)CHCHCHCH]* → cyclo[C(CHCH2)CHCHCHCH]* + H*", "values": "as above"}, {"step": "cyclo[C(CHCH2)CHCHCHCH]* → cyclo[C(CHCH)CHCHCHCH]* + H*", "values": "as above"}, {"step": "cyclo[C(CHCH)CHCHCHCH]* → cyclo[C(CHC)CHCHCHCH]* + H*", "values": "as above"}, {"step": "cyclo[C(CHC)CHCHCHCH]* → CHCHCHC(CH)CHC*", "values": "as above"}, {"step": "CHCHCHC(CH)CHC* → CCHCHC(CH)CHC* + H*", "values": "as above"}, {"step": "cyclo[CH2CHCHCHCHCH]* → C6H6* + H*", "values": "as above"}, {"step": "CCHCHC(CH)CHC* → CCHCHC(C)CHC* + H*", "values": "as above"}, {"step": "C6H6* → C6H6(g)", "rev-vdW-DF2": [2.39, 2.39, -7.8, -3.4, -0.4], "r²SCAN+rVV10": [2.81, 2.81, -12.3, -7.1, -3.5], "optB88-vdW": [2.21, 2.21, -5.9, -1.8, 1.0], "RPBE": [11.1, 12.2, 13.0], "log10_prefactor": 17.6}, {"step": "2 H* → H2*, with no saddle by assumption", "times": "4", "values": "as above"}, {"step": "H2* → H2(g)", "times": "4", "values": "as above"}, {"step": "Rh* → Rh(s)", "values": "as above"}]}, "by_thermodynamics": {"about": "Each reactant's most favourable overall reaction by itself or with the film, whatever its rate, among the calculated solids and this network's gases, by rev-vdW-DF2's free energy at 300 °C.", "Rh(EtCp)(chd)": {"reaction": "Rh(EtCp)(chd)(g) → Rh(s) + 35/4 C(s) + 17/4 CH4(g)", "electronic energy, and free energy at 200, 300 and 400 °C with each gas at 1 bar, in eV": {"rev-vdW-DF2": [-5.1, -7.24, -7.64, -8.02], "r²SCAN+rVV10": [-5.25, -7.4, -7.79, -8.17], "optB88-vdW": [-5.29, -7.44, -7.83, -8.21], "RPBE": [-4.25, -6.39, -6.79, -7.17]}, "agreement": "The functionals agree on the sign at 300 °C, where they differ by up to 1.04 eV, or 14% of its mean size."}, "HCOOH": {"reaction": "HCOOH(g) → 3/4 CO2(g) + 1/4 CH4(g) + 1/2 H2O(g)", "electronic energy, and free energy at 200, 300 and 400 °C with each gas at 1 bar, in eV": {"rev-vdW-DF2": [-0.48, -0.78, -0.84, -0.9], "r²SCAN+rVV10": [-0.51, -0.81, -0.87, -0.93], "optB88-vdW": [-0.5, -0.8, -0.86, -0.92], "RPBE": [-0.62, -0.92, -0.98, -1.04]}, "agreement": "The functionals agree on the sign at 300 °C, where they differ by up to 0.14 eV, or 16% of its mean size."}}, "decomposition_in_the_gas": {"method": "Single points in Gaussian bases in our DFT code, on PBE0-D3(BJ) structures, for the single steps that a search with the learned potential OrbMol-v2 found likeliest. Saddles have transition-state theory's rates, and bonds that break without one a ceiling, from rejoining at every collision. The rates are for 10 Pa of the vapour in 100 Pa of N2, and are forward ones alone, so less is lost where the products rejoin. Surfaces, chains and routes of several steps aren't counted, and can be far faster. Against 5 measured rates of silanes' and aluminium alkyls' eliminations at high pressure, the rates were off by a mean factor of 18.1 in ωB97M-V, 19.8 in PBE0-D3(BJ) and 86.0 in r²SCAN-D4. As free-energy barriers, in ωB97M-V, 8 differences between them of over 0.2 eV (0.68 on average) were 29% off, and 100% had the right sign. So ωB97M-V missed our pass mark (tenfold, with differences under 50% off and 85% right in sign). No transition metal's rate was checked, nor the slowing at low pressure. These rates aren't in the simulation.", "Rh(EtCp)(chd)": {"fastest_at_400_°C": "Rh(EtCp)(chd) → Rh(EtCp) + chd", "doubts": ["A cyclic diene can pass its hydrogens to the metal and on to another ligand, or lose them as H2, in several steps, which the total lacks.", "Some of these results are doubtful; see the notes after them."], "log10 of a ceiling on the calculated channels' forward rate per second at 200, 300 and 400 °C": {"ωB97M-V": [-13.1, -7.1, -2.9], "PBE0-D3(BJ)": [-15.3, -8.9, -4.4], "r²SCAN-D4": [-17.5, -10.7, -6.0], "ωB97M(2)": [-20.3, -13.0, -7.9], "CCSD(T)": [-18.8, -11.8, -6.9]}, "notes_on_the_results": {"doubts": ["The fastest channel, Rh(EtCp)(chd) → Rh(EtCp) + chd, needs a change of spin, so its real rate may be lower by many powers of ten.", "ωB97M-V's energy of Rh(EtCp)(chd) → Rh(EtCp) + chd is 52 kJ/mol below CCSD(T)'s 373 (both electronic), so the main value is unsure."]}}, "HCOOH": {"fastest_at_400_°C": "HCOOH → H2O + CO", "log10 of the calculated channels' forward rate per second at 200, 300 and 400 °C": {"ωB97M-V": [-18.4, -13.1, -9.4], "PBE0-D3(BJ)": [-18.0, -12.8, -9.1], "r²SCAN-D4": [-16.7, -11.7, -8.2], "ωB97M(2)": [-18.3, -13.0, -9.3], "CCSD(T)": [-18.4, -13.1, -9.3]}}}}, "simulated_growth": {"about": "Simulated every 25 °C. Growth is the metal's atoms a nm² in the last cycle, and counts from 0.15. It's unlimited, as in chemical vapour deposition, if it's over 30 or if a dose of the precursor by itself still deposits over a quarter as much after 200 to 1,900 s of it, on the shared steps, which lack any traps or routes that this cycle's add. That deposit may then still be changing, by tenfold or more. What one reactant deposits otherwise is named at about that share, and etching is a net loss of the metal. Such rates assume an endless supply of gas. Self-limited growth needn't be saturated, since the cycle may clear the residues that stop a reactant by itself. A window is where growth is self-limited, the metal's share of the deposit is within 9 at.% of the film's, the precursor doesn't go on depositing with its residues, and no foreign solid is named. One is named only if it's favoured at the end of every dose (in unlimited growth, of the precursor's), among the elements and the incomplete set of compounds, nearly all binary, that were calculated. The face also has to hold over one atom a nm² of each of its foreign elements, even if only in whole ligands, so a solid may be favoured within a window too. Of several, the one that gains most for each of its atoms is named, though another may be more stable. Where the cycles swing, and no solid passes that test in all of them, one that passes it in over half of them is named. All four functionals put every checked deposition from a halide, a carbonyl or RuO4 too far uphill, by about half of its enthalpy's mean size, so a lack of growth, or etching, may be false even where they agree.", "doubt": "The precursor's carbon has no sink in the model's main runs, so any that stays shuts the face, and limits the growth by assumption. A lack of deposition by the precursor alone, or a window's upper end, is therefore no sign that it's stable. In the other limit, if its carbon can also become graphite with no barrier, which may be too easy, the precursor alone first goes on depositing at 325 °C in rev-vdW-DF2. Only bare C atoms and chains become graphite, so any other fragments can jam the face, and delay that by over 100 K.", "rev-vdW-DF2": {"outcomes": {"50 to 425 °C": "no growth of Rh, with solid C favoured", "450 °C": "self-limited growth, with solid C favoured", "475 to 650 °C": "self-limited growth"}, "°C": [100, 150, 200, 250, 300, 350, 400], "Rh in a cycle": [0, 0, 0, 0, 0, 0, 0.011], "Rh from the precursor alone, with no sink for its carbon": [0, 0, 0, 0, 0, 0, 0], "Rh from the precursor alone, if its residues can form solids, and its carbon graphite, with no barrier": [0, 0, 0, 0.007, 0, 3.3, 6.0], "where_the_layer_swings_from_cycle_to_cycle_so_that_the_last_ones'_mean_is_given": "450 °C", "C left in broken ligands by its first dose": [18, 18, 19, 19, 19, 19, 19], "at_400_°C_where_the_cycles_give_no_growth": {"left_on_each_nm2": {"CCHCHC(C)CHC*": 2.2, "O*": 1.4, "CCHCHC*": 0.83}, "most_limiting_step": "C* + O* → CO*, in the dose and purge of Rh(EtCp)(chd). Its barrier on the bare face is 1.84 eV. Made ten times faster both ways, it raises the growth a few cycles later from 0.011 to 0.069, the most of 43 tried that pile up no residue. Over the last 20 of 200 more cycles the mean growth is 0.069 with that haste, and 0.011 without."}}, "r²SCAN+rVV10": {"outcomes": {"50 °C": "no growth of Rh", "75 to 475 °C": "no growth of Rh, with solid C favoured", "500 to 525 °C": "self-limited growth, with solid C favoured", "550 to 650 °C": "self-limited growth"}, "°C": [100, 150, 200, 250, 300, 350, 400], "Rh in a cycle": [0, 0, 0, 0, 0, 0, 0], "Rh from the precursor alone, with no sink for its carbon": [0, 0, 0, 0, 0, 0, 0], "Rh from the precursor alone, if its residues can form solids, and its carbon graphite, with no barrier": [0, 0, 0, 0, 0.017, 3.3, 3.7], "C left in broken ligands by its first dose": [19, 20, 20, 20, 20, 20, 20], "at_400_°C_where_the_cycles_give_no_growth": {"left_on_each_nm2": {"CCHCHC*": 2.1, "CCHCHC(C)CHC*": 1.5, "O*": 1.2}, "most_limiting_step": "H2* → H2(g), in the dose and purge of HCOOH. Its barrier on the bare face is 0.65 eV. Made ten times faster both ways, it raises the growth a few cycles later from 7.8e-05 to 0.002, the most of 55 tried that pile up no residue. Over the last 20 of 200 more cycles the mean growth is 0.0038 with that haste, and 0.001 without."}}, "optB88-vdW": {"outcomes": {"50 to 425 °C": "no growth of Rh, with solid C favoured", "450 °C": "self-limited growth, with solid C favoured", "475 to 650 °C": "self-limited growth"}, "°C": [100, 150, 200, 250, 300, 350, 400], "Rh in a cycle": [0, 0, 0, 0, 0, 0, 0.018], "Rh from the precursor alone, with no sink for its carbon": [0, 0, 0, 0, 0, 0, 0], "Rh from the precursor alone, if its residues can form solids, and its carbon graphite, with no barrier": [0, 0, 0, 0, 0, 3.4, 5.8], "C left in broken ligands by its first dose": [18, 18, 18, 18, 18, 18, 18], "at_400_°C_where_the_cycles_give_no_growth": {"left_on_each_nm2": {"CCHCHC(C)CHC*": 2.5, "O*": 1.7, "CCHCHC*": 0.35}, "most_limiting_step": "H2* → H2(g), in the dose and purge of HCOOH. Its barrier on the bare face is 0.39 eV. Made ten times faster both ways, it raises the growth a few cycles later from 0.018 to 0.063, the most of 44 tried that pile up no residue. Over the last 20 of 200 more cycles the mean growth is 0.079 with that haste, and 0.018 without."}}, "RPBE": {"outcomes": {"50 to 650 °C": "no growth of Rh"}, "°C": [100, 150, 200, 250, 300, 350, 400], "Rh in a cycle": [0, 0, 0, 0, 0, 0, 0], "Rh from the precursor alone, with no sink for its carbon": [0, 0, 0, 0, 0, 0, 0], "Rh from the precursor alone, if its residues can form solids, and its carbon graphite, with no barrier": [0, 0, 0, 0, 0, 0, 0], "C left in broken ligands by its first dose": [0, 0, 0, 0, 0, 0, 0], "at_400_°C_where_the_cycles_give_no_growth": {"left_on_each_nm2": {"O*": 1.8}, "most_limiting_step": "Rh(EtCp)(chd)* → Rh(cyclo[C(CHCH3)CHCHCHCH])(chd)* + H*, in the dose and purge of Rh(EtCp)(chd). Its barrier on the bare face is 0.55 eV. Made ten times faster both ways, it raises the growth a few cycles later from 1.8e-07 to 1.3e-06, the most of 50 tried that pile up no residue. Over the last 20 of 200 more cycles the mean growth is 1.3e-06 with that haste, and 1.8e-07 without."}}, "rev-vdW-DF2, if every adsorbate crowds every other": {"50 to 425 °C": "no growth of Rh, with solid C favoured", "450 to 650 °C": "self-limited growth"}}, "one_simulated_cycle": {"about": "The mean of the last 26 of the 100 cycles, which swing, of rev-vdW-DF2's simulation at 450 °C, on each nm². Only the largest amounts are given.", "doses": [{"dose": "Rh(EtCp)(chd)", "gases_given_off_less_taken_up": {"H2(g)": 0.93, "Rh(EtCp)(chd)(g)": -0.23, "C6H6(g)": 0.19, "CO(g)": 0.18, "chd(g)": 0.029}, "left_after_its_purge": {"CCHCHC(C)CHC*": 2.4, "CCHCHC*": 0.35, "O*": 0.21}}, {"dose": "HCOOH", "gases_given_off_less_taken_up": {"HCOOH(g)": -1200, "H2(g)": 1100, "CO2(g)": 1100, "CO(g)": 23, "H2O(g)": 20, "C2H2(g)": 0.0059}, "left_after_its_purge": {"CCHCHC(C)CHC*": 2.1, "CCHCHC*": 0.54, "O*": 0.4, "C*": 0.24}}]}, "simulated_window_up_to_400_°C": {"rev-vdW-DF2": "none", "r²SCAN+rVV10": "none", "optB88-vdW": "none", "RPBE": "none", "agreement": "No functional has one.", "rev-vdW-DF2, if every adsorbate crowds every other": "none"}}